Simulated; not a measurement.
{"formula": "RbCaZnF6", "space_group": "Imma", "property": "band gap", "method": {"name": "HSE06, without phonons or spin–orbit coupling", "program": "dft", "known_error": "We have no test on such magnets, and in our tests on 44 magnetic insulators of 3d metals HSE06 missed the measured gap by 0.7 eV on average."}, "notes": ["HSE06's band edges were sought on its k-mesh, at points where the ground state's bands lie at or near their edges, and where its own levels pointed to a narrower gap. So a place that symmetry doesn't fix is usually taken from those bands, and is only rough.", "Coordinates of k are in the reciprocal axes of the conventional cell.", "The remaining notes are on the crystal's structure and ground state.", "r²SCAN can choose the wrong magnetic order, or give one to a crystal that really has none."], "structure": {"cell": {"a": 7.405, "b": 7.571, "c": 9.774}, "sites": [["Rb", "4e", 0, 0.25, 0.6529], ["Ca", "4c", 0.25, 0.25, 0.25], ["Zn", "4a", 0, 0, 0], ["F", "4e", 0, 0.25, 0.079], ["F", "4e", 0, 0.25, 0.3712], ["F", "16j", 0.1792, 0.0323, 0.8669]], "relaxed_in": "r²SCAN", "starting_structure": "a calculated one from the Alexandria database"}, "values": {"band_gap_eV": 1.81, "gap_type": "indirect", "valence_top_at": "Γ", "conduction_bottom_at": "zone-boundary point k = (0, 0.5, 0.5)", "least_direct_gap_eV": 1.9, "least_direct_gap_at": "near k = (0, 0, 0.41)", "sizes_of_the_largest_moments_within_atomic_spheres_μB": {"Zn": 0.3, "F": 0.17}}, "ground_state": {"method": "r²SCAN", "program": "dft", "energy_above_hull_meV_per_atom": 31, "band_gap_eV": 0.44, "magnetic_order": "antiferromagnetic"}, "run_times": {"this_property": ["HSE06 single point with band energies (18 atoms, 3×3×3 k-mesh, bands at 6 k-points, spin-polarised): 51 s on 16 vCPUs (Intel Xeon)."]}}